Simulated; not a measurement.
{"formula": "Ba3Rh(CN)3", "space_group": "P6_3/m", "property": "Seebeck coefficient against doping and temperature", "of": {"carriers": "holes"}, "method": {"name": "Boltzmann equation at a constant relaxation time, on r²SCAN's bands with spin–orbit coupling", "program": "The DFT code and BoltzTraP2 26.3.1", "known_error": "In our tests on 18 doped crystals with gaps under 1 eV in r²SCAN, it missed 76 measured coefficients by 24 μV/K in the median, and nine in ten by under 100. Our checks add no k-points between the lines that a note describes, so a value can occasionally be off by several times what they show, above all where many bands cross near an edge, as in a supercell."}, "notes": ["The undoped values hang on the gap, and the coefficient above all on the assumption that electrons and holes have the same relaxation time. At 300 K they hold only for a perfect crystal, since a real one's defects can outnumber so few carriers.", "Each mass is that of one parabolic band with as many holes and the same conductivity or Seebeck coefficient. Those are of the holes alone, and count the undoped crystal's own among them.", "The values without an axis are for grains of all orientations side by side.", "While one sign of carrier conducts, the coefficient depends on how the relaxation time changes with energy, and not on its length. The second set of values has scattering in proportion to the density of states, which in doped crystals missed measurements by more, nearly always falling short, and sometimes had the wrong sign.", "The highest power factor is sought among the dopings of 10¹⁷ to 10²¹ per cm³ that give the coefficient the carriers' own sign, and leave the Fermi level within 0.5 eV of the gap.", "Doping only moves the Fermi level in the static crystal's bands, which is crude at 10²¹ per cm³. Phonon drag and polarons are left out, and whether the crystal can be so doped or so heated isn't calculated."], "caution": "Some of these results are doubtful; see the notes after them.", "structure": {"cell": {"a": 9.269, "c": 5.818}, "sites": [["Ba", "6h", 0.3755, 0.0688, 0.25], ["Rh", "2c", "1/3", "2/3", 0.25], ["C", "6h", 0.1458, 0.698, 0.25], ["N", "6h", 0.0286, 0.7244, 0.25]], "relaxed_in": "r²SCAN", "starting_structure": "a calculated one from the Materials Project"}, "values": {"net_doping_per_cm3": [1e+18, 1e+19, 1e+20, 1e+21], "seebeck_coefficient_microvolt_per_K": {"300 K": [680, 481, 283, 88], "600 K": [133, 509, 331, 130], "900 K": [-110, 83, 337, 151]}, "seebeck_coefficient_with_scattering_by_density_of_states_microvolt_per_K": {"300 K": [668, 470, 276, 93], "600 K": [-412, 368, 336, 141], "900 K": [-315, -273, 261, 164]}, "seebeck_coefficient_by_axis_microvolt_per_K": {"a": {"300 K": [662, 464, 266, 70], "600 K": [-182, 456, 308, 104], "900 K": [-289, -174, 284, 126]}, "c": {"300 K": [690, 491, 293, 96], "600 K": [490, 534, 342, 139], "900 K": [215, 358, 359, 160]}}, "conductivity_over_relaxation_time_1e18_per_ohm_m_s": {"300 K": [0.017, 0.17, 1.6, 16], "600 K": [0.039, 0.16, 1.5, 14], "900 K": [0.4, 0.38, 1.4, 13]}, "conductivity_over_relaxation_time_by_axis_1e18_per_ohm_m_s": {"a": {"300 K": [0.0091, 0.091, 0.89, 7.3], "600 K": [0.031, 0.076, 0.71, 5.9], "900 K": [0.39, 0.29, 0.62, 5.0]}, "c": {"300 K": [0.031, 0.31, 3.2, 32], "600 K": [0.055, 0.32, 3.1, 31], "900 K": [0.42, 0.54, 3.1, 29]}}, "undoped_seebeck_coefficient_microvolt_per_K": {"300 K": -333, "600 K": -176, "900 K": -130}, "undoped_seebeck_coefficient_with_scattering_by_density_of_states_microvolt_per_K": {"300 K": -910, "600 K": -465, "900 K": -316}, "undoped_seebeck_coefficient_by_axis_microvolt_per_K": {"a": {"300 K": -657, "600 K": -387, "900 K": -297}, "c": {"300 K": 379, "600 K": 254, "900 K": 192}}, "undoped_conductivity_over_relaxation_time_1e18_per_ohm_m_s": {"300 K": 7.8e-05, "600 K": 0.043, "900 K": 0.41}, "undoped_conductivity_over_relaxation_time_by_axis_1e18_per_ohm_m_s": {"a": {"300 K": 8.1e-05, "600 K": 0.043, "900 K": 0.4}, "c": {"300 K": 7.4e-05, "600 K": 0.042, "900 K": 0.42}}, "undoped_carriers_of_each_sign_per_cm3": {"300 K": 1400000000000000.0, "600 K": 8.3e+17, "900 K": 8.5e+18}, "fermi_level_below_the_valence_band_top_eV": {"300 K": [-0.14, -0.08, -0.02, 0.07], "600 K": [-0.31, -0.21, -0.09, 0.06], "900 K": [-0.36, -0.33, -0.17, 0.04]}, "conductivity_mass_in_electron_masses": {"300 K": [1.7, 1.7, 1.7, 1.8], "600 K": [1.8, 1.8, 1.9, 2.0], "900 K": [2.0, 2.0, 2.0, 2.1]}, "seebeck_mass_in_electron_masses": {"300 K": [4.2, 4.2, 4.1, 3.1], "600 K": [3.1, 3.1, 3.0, 2.5], "900 K": [2.5, 2.5, 2.4, 2.1]}, "highest_power_factor_over_relaxation_time_1e10_W_per_m_K2_s": {"300 K": 18, "600 K": 27, "900 K": 32}, "doping_at_that_power_factor_per_cm3": {"300 K": 4e+20, "600 K": 5e+20, "900 K": 7e+20}, "seebeck_coefficient_at_that_power_factor_microvolt_per_K": {"300 K": 175, "600 K": 184, "900 K": 189}, "gap_of_these_bands_eV": 0.56}, "ground_state": {"method": "r²SCAN", "program": "dft", "energy_above_hull_meV_per_atom": 0, "magnetic_order": "none"}, "notes_on_the_results": {"notes": ["The undoped crystal's own electrons and holes change the coefficient by 10 μV/K or more up to 10¹⁹ per cm³ at 600 K and up to 10²⁰ at 900 K, and the second set's often at heavier doping and lower temperature too. Those values, of which some even have their sign reversed, hang on the gap, and on giving electrons and holes the same relaxation time. r²SCAN usually makes a gap too narrow. HSE06 gives these bands a gap of 0.97 eV.", "The bands have a gap of 0.56 eV, against a gap of 0.55 eV without spin–orbit coupling.", "Within 0.3 eV of their top, the valence bands have maxima at H (2 valleys, shared by 2 bands). Valleys with a barrier of under 15 meV between them count as one. Where two bands cross, the interpolation can make the crossing look like a valley.", "The sums count the calculated bands' states within 1.2 eV of the band edges, with BoltzTraP2's limit on the Fermi function's argument (fd._FD_XMAX) set to 60. For the second set, our script finds the mean squared velocity at each energy in bins of 0.005 meV, on up to eight randomly shifted k-meshes.", "BoltzTraP2 interpolated the bands from 180 k-points that symmetry leaves distinct, and misses further points near the edges by about 2 meV. The crystal's lattice planes lie up to 8.0 Å apart, so each k-point near a band edge was put on a line of 16 across the zone, at right angles to those planes. As a check, the sums were repeated with lines of half as many, with other random shifts. That changes the given tables of Seebeck coefficients and conductivities by 1% or less, with a coefficient's size taken as at least 86 μV/K and at most 500.", "The remaining notes are on the crystal's structure and ground state.", "At its size, the gap in r²SCAN is typically 20 to 40% too narrow, by our tests, and can be under half the real one."]}, "run_times": {"this_property": ["r²SCAN+SOC single point with band energies, 3 runs (20 atoms, 80 k-points): from 33 s (bands at 16 k-points) to 78 s (bands at 132 k-points) on 16 vCPUs, summing to 3.0 min.", "BoltzTraP2, band interpolation and Boltzmann transport, 2 runs (20 atoms, 8 bands): 7 s (180 irreducible k-points) and 9 s (76 irreducible k-points) on 4 vCPUs (AMD EPYC).", "BoltzTraP2, band interpolation and search for valleys (20 atoms, 8 bands, 54 irreducible k-points): 2 s on 4 vCPUs (AMD EPYC).", "Together these used 50 vCPU-minutes."]}}